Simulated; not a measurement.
{"formula": "Cs2W3O9(TeO3)", "space_group": "P6_3", "property": "the electronic and static permittivities, Born charges and optical vibrations at Γ", "method": {"name": "the dielectric response, starting from the crystal as relaxed in HSEsol", "program": "our DFT code", "run_in": "HSEsol", "by_quantity": ["birefringence: HSEsol, of the electrons alone, at long wavelengths; in size", "refractive index: HSEsol, of the electrons alone, at long wavelengths"], "in_general": "Perturbation theory gives the electronic permittivity and, except in most magnets, the Born charges. Where it can't take the ground state's functional, another stands in. Harmonic vibrations give the ions' part. Against measurements, r²SCAN's electronic permittivity was typically 5% off (HSE06's 2%), at worst 31% high or 66% low, and the top frequency 3%. Across 120 crystals, r²SCAN's static permittivity was typically 4% off below 20, and 21% above. Our DFT code gives the electrons' response and force constants. A repeat uses VASP. Our own scripts take slopes where runs give only forces or Berry phases, impose symmetry and sum rules, find the modes, and apply Gonze and Lee's formulas.", "caveats": ["Our DFT code calculated the response to a field and the vibrations at Γ by perturbation theory in HSEsol, for the relaxed crystal. The force constants come from a coarser k-mesh than usual, and are corrected by the change that r²SCAN shows between the two. The field's k-mesh was a little too coarse. So the response is corrected by two thirds of the change that r²SCAN shows from that mesh to a converged one, since HSE06's electronic permittivity changed by about that share in our tests.", "Those differ slightly, which adds to the error of any difference between the runs, and can by itself fail a check."]}, "structure": {"cell": {"a": 7.279, "c": 12.376}, "sites": [["Cs", "2b", "1/3", "2/3", 0], ["Cs", "2b", "1/3", "2/3", 0.3646], ["W", "6c", 0.1477, 0.338, 0.6661], ["Te", "2a", 0, 0, 0.4294], ["O", "6c", 0.0905, 0.5487, 0.6295], ["O", "6c", 0.1213, 0.2476, 0.1742], ["O", "6c", 0.1271, 0.8667, 0.5019], ["O", "6c", 0.1923, 0.3849, 0.8032]], "relaxed_in": "HSEsol", "starting_structure": "a measured one from the Crystallography Open Database"}, "values": {"electronic_permittivity": 3.92, "static_permittivity": 21.5, "refractive_index": 1.981, "birefringence": 0.129, "lowest_optical_vibration_at_Γ_in_cm⁻¹": 24, "highest_vibration_at_Γ_without_the_longitudinal_shift_in_cm⁻¹": 1009, "highest_vibration_at_Γ_with_the_longitudinal_shift_in_cm⁻¹": 1009}, "notes_on_the_results": {"notes": ["Our DFT code calculated the response to a field and the vibrations at Γ by perturbation theory in HSEsol, for the relaxed crystal. The force constants come from a coarser k-mesh than usual, and are corrected by the change that r²SCAN shows between the two. The field's k-mesh was a little too coarse. So the response is corrected by two thirds of the change that r²SCAN shows from that mesh to a converged one, since HSE06's electronic permittivity changed by about that share in our tests. Uncorrected, its mean is 3.87.", "Electronic permittivity ε∞, with the ions held: 4.09 in the plane of a and b and 3.59 along c, with a mean of 3.92. Well below the gap and above the vibrations, the mean gives a refractive index of 1.981, and the birefringence is 0.129, with the lower index for a field along c.", "Born charges in e, as means over directions, with their range over an element's sites: Cs +1.43 to +1.50, W +7.50, Te +3.72, O −2.94 to −1.87.", "Static permittivity, with the ions free and the cell held: 27.0 in the plane of a and b and 10.6 along c, with a mean of 21.5. Of the 17.6 that the ions add to the mean, 3.54 comes from the vibration at 181 cm⁻¹ (kinetic energy 59% O and 37% W), 2.70 from that at 96 cm⁻¹ (45% W, 35% Te and 17% O) and 2.23 from that at 143 cm⁻¹ (53% W, 33% O and 13% Te). The lowest vibration that adds 0.1 or more is at 43 cm⁻¹ (87% Cs), and adds 1.07. The polar vibrations' mean frequency, weighted by what each adds and taken over inverse squares, is 102 cm⁻¹.", "Optical vibrations at Γ, without the longitudinal shift, run from 24 to 1009 cm⁻¹, and number 105. The lowest one's kinetic energy is 50% Cs, 32% W and 12% O, and the highest one's 99% O. With the field that a long polar wave brings, the highest frequency in any direction is 1009 cm⁻¹."]}, "run_times": {"this_calculation": ["Our DFT code, HSEsol DFPT Γ-point phonons with their ground state (36 atoms, 18 k-points): 93 min on 32 vCPUs (Intel Xeon).", "Our DFT code, r²SCAN DFPT Γ-point phonons with their ground state, 2 runs (36 atoms): 91 s (18 k-points) and 5.6 min (32 k-points) on 16 vCPUs.", "Our DFT code, HSEsol single point (36 atoms, 2×2×2 k-mesh): 62 s on 16 vCPUs (AMD EPYC).", "Our DFT code, HSEsol DFPT permittivity and Born charges with their ground state (36 atoms, 2×2×2 k-mesh): 20 min on 32 vCPUs (AMD EPYC).", "Our DFT code, r²SCAN DFPT permittivity and Born charges with their ground state (36 atoms, 2×2×2 k-mesh): 2.2 min on 16 vCPUs (AMD EPYC).", "Our DFT code, r²SCAN DFPT permittivity and Born charges with their ground state (36 atoms, 32 k-points, 32-point k-mesh for the density and further k-points of its own for the field's response): 42 s on 16 vCPUs (AMD EPYC).", "Together these used 63 vCPU-hours."]}}